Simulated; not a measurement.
{"formula": "Sr3CaN2I2", "space_group": "Cm", "property": "electric field gradients and quadrupole couplings", "method": {"name": "r²SCAN+rVV10", "program": "dft", "known_error": "In our tests on 74 crystals, 83 quadrupole couplings of various elements lay typically 10% from the measured ones, and within 25% four times in five, though small ones can be far off."}, "notes": ["The gradients are for atoms at rest. Vzz is the tensor's principal value of largest size. A coupling is the size of eQVzz/h, for the isotope's tabulated quadrupole moment Q (Stone, IAEA, INDC(NDS)-0833, 2021). A site's number counts its element's sites in the structure's order.", "Spin–orbit coupling is left out, which can move the gradients at and beside I. In our tests it moved some heavy elements' by next to nothing, and Bi's in Bi₂Se₃ by over half.", "The remaining notes are on the crystal's structure and ground state.", "The gap in r²SCAN+rVV10 is typically 20 to 30% too narrow, by our tests."], "values": {"sites": {"Sr1": {"Vzz_1e21_V_per_m2": 2.7, "asymmetry": 0.14, "isotope": "87Sr", "quadrupole_coupling_size_MHz": 19.9, "highest_NQR_line_MHz": 3.32}, "Sr2": {"Vzz_1e21_V_per_m2": 3.31, "asymmetry": 0.33, "isotope": "87Sr", "quadrupole_coupling_size_MHz": 24.4, "highest_NQR_line_MHz": 4.03}, "Sr3": {"Vzz_1e21_V_per_m2": 3.28, "asymmetry": 0.05, "isotope": "87Sr", "quadrupole_coupling_size_MHz": 24.2, "highest_NQR_line_MHz": 4.03}, "Ca": {"Vzz_1e21_V_per_m2": 2.77, "asymmetry": 0.01, "isotope": "43Ca", "quadrupole_coupling_size_MHz": 2.73, "highest_NQR_line_MHz": 0.585}, "N1": {"Vzz_1e21_V_per_m2": 0.99, "asymmetry": 0.65, "isotope": "14N", "quadrupole_coupling_size_MHz": 0.489, "highest_NQR_line_MHz": 0.447}, "N2": {"Vzz_1e21_V_per_m2": 1.05, "asymmetry": 0.48, "isotope": "14N", "quadrupole_coupling_size_MHz": 0.519, "highest_NQR_line_MHz": 0.452}, "I1": {"Vzz_1e21_V_per_m2": 19.3, "asymmetry": 0.07, "Vzz_axis": "at 46° to its shortest bond (to Sr)", "isotope": "127I", "quadrupole_coupling_size_MHz": 321, "highest_NQR_line_MHz": 96.3}, "I2": {"Vzz_1e21_V_per_m2": 18.8, "asymmetry": 0.05, "Vzz_axis": "at 44° to its shortest bond (to Sr)", "isotope": "127I", "quadrupole_coupling_size_MHz": 313, "highest_NQR_line_MHz": 93.8}}}, "structure": {"cell": {"a": 15.356, "b": 3.943, "c": 6.832, "beta": 98.36}, "sites": [["Sr", "2a", 0, 0, 0], ["Sr", "2a", 0.1747, 0, 0.7257], ["Sr", "2a", 0.503, 0, 0.499], ["Ca", "2a", 0.6655, 0, 0.216], ["N", "2a", 0.0894, 0, 0.3551], ["N", "2a", 0.5883, 0, 0.8691], ["I", "2a", 0.3312, 0, 0.1166], ["I", "2a", 0.8361, 0, 0.6065]], "relaxed_in": "r²SCAN+rVV10", "starting_structure": "a calculated one, made by putting other elements into a structure from the Materials Project or the Crystallography Open Database and relaxing it with the learned potential PET-OMat"}, "ground_state": {"method": "r²SCAN+rVV10", "program": "dft", "energy_above_hull_meV_per_atom": 10, "magnetic_order": "none"}, "notes_on_the_results": {"notes": ["By Löwdin's projections, I1's p orbital along the axis of Vzz holds 1.70 electrons, and the two across it 1.81 each on average; I2's p orbital along the axis of Vzz holds 1.69 electrons, and the two across it 1.79 each on average. These counts move charge from anions to cations, so they compare only between sites with like neighbours, and to about 0.03 electron. In our tests an imbalance of under 0.2 electron followed the gradient poorly."]}, "run_times": {"this_property": ["r²SCAN+rVV10 single point with electric field gradients (8 atoms, 200 k-points): 21 s on 4 vCPUs (AMD EPYC).", "r²SCAN+rVV10 single point (8 atoms, 200 k-points): 28 s on 4 vCPUs (AMD EPYC).", "Together these used 3.3 vCPU-minutes."]}}